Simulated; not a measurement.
{"film": "amorphous In–Ga–Zn oxide (In:Ga:Zn = 1:3:2)", "defect": "one added H", "series": "Added H atoms in amorphous In–Ga–Zn oxide (In:Ga:Zn = 1:3:2), from site to site", "method": "Plane-wave PAW DFT in our DFT code, at the one k-point (¼, ¼, ¼) and at the film's own fixed lattice. r²SCAN found the structures, with the middle of a smooth cutoff at 330 eV in the searches and then at 540 eV. HSE06, DD-PBE0 and HISS are single points at those structures, at 510 eV. DD-PBE0 has 1/ε∞ = 0.294 of exact exchange, by the film's calculated ε∞, and HISS is a double range-separated hybrid. An even number of electrons was relaxed without spin, and then tested for a lower magnetic state in r²SCAN, but in the hybrids only at saddles with a narrow gap. \"HSE06, relaxed\" is no single point, but has each structure converged again in HSE06. At each charge DFT relaxed starting structures about the site, and for a full shell that stayed there a learned potential proposed more. The lowest form at the site was taken, which needn't be the lowest in the cell. Where hops were searched, it then settled, step by step, into any lower minimum that it reaches with its electrons kept, either over less than 0.2 eV or, if that minimum is no hop away, by a way no higher than its lowest hop. Values are for the settled form unless they say otherwise. H was searched throughout one sphere, of radius 3.5 Å about an O, so its forms lie at different places. At +1 it's a hydroxyl. At −1 it was searched as H⁻ on metal, and separately as a hydroxyl beside two electrons that metals trap within 4.2 Å of the H, and a level takes the lower of those in each method unless it says otherwise. That second search mostly began by drawing two metals together as the O between them made way. It had no learned potential, hops or settling, so how fast its form arises is unknown, and charge 0 wasn't started from it. A hop moves an O or H by over 1.5 Å to another site, or changes what an H is bonded to. It keeps any trapped electrons at every minimum and saddle on its way, and in r²SCAN has a barrier back of at least 0.15 eV. Its barrier is r²SCAN's highest saddle over the start, with no zero-point energy or correction for images. Where it has several, those within 0.1 eV of that one were tested too, and some lower ones, as where its prefactor is large. Its rate adds the waiting time over any of them that lengthens the wait by a quarter or more in some method. An untested one may still be the slowest. A rate is along that one way, and counts no time in any minimum but the start. A hop's end may fall further. A single hop may be undone, so these aren't the activation energies of diffusion. Climbing-image nudged elastic bands (NEBs) ran towards the likeliest neighbouring minima. A saddle was sought at each hump, and any that converged was relaxed down both sides, until saddles, or NEBs with no hump, joined the two ends, or a few rounds had run. The lowest hops found are given, with each sort of end in turn. Rates are from harmonic transition-state theory with quantum modes and no thermal expansion, times Skodje and Truhlar's tunnelling factor for a parabolic barrier. A prefactor is one saddle's rate divided by exp(−barrier/kT), so it includes the zero-point energy, which the barrier leaves out. Every method's rate has r²SCAN's prefactor, in which any other mode within 15 cm⁻¹ of zero counts as 15. The modes are the whole cell's, at the lower cutoff. Structures and charges are r²SCAN's. In, Ga and Zn count as bonded to O within 2.65, 2.35 and 2.5 Å, and to H within 2.45, 2.2 and 2.25. A bond to O is broken or made if it passes that by 0.15 Å on both sides. Coordinates are in Å from the O, the vacant site, the H or the middle of two H.", "film's_making": "The film is modelled by 8 cubic, periodic and stoichiometric cells of 168 atoms, with no surface and no hydrogen of their own. A learned potential cooled each from a melt, at 10 K/ps from 1,900 to 700 K, at no pressure. r²SCAN relaxed the cells to zero pressure, though a cube keeps a shear stress of about 1 GPa, and aged them: it put a vacancy (neutral, and +2) or a proton at each O, or a hydride beside each metal atom, relaxed, undid that and relaxed again, and kept any form that was over 0.04 eV lower with no O–O or metal–metal bond. A wider search can still find lower ones. A sputtered or ALD film isn't made so, and its structure may differ.", "known_errors": "At 34 sites r²SCAN's search was repeated with twice the effort and another seed. Of their 50 lowest barriers, 37 stayed within 0.05 eV. The rest moved by a median of 24%, and three several-fold, mostly as the defect began in another form. At the full cutoff and with opposite finite differences, 12 hops' r²SCAN prefactors moved by 0.08 of a decade (root mean square; 20%), but the harmonic approximation itself wasn't tested. Converged again in cells eight times as large, in r²SCAN at the lower cutoff, 61 barriers moved by 0.10 eV (root mean square; 12% of their mean), and most where the defect rearranges the film widely. Nine more had saddles whose filled level lay over r²SCAN's conduction edge or within 0.3 eV of it, and at least four of those ionised. Even with their electrons kept at the defect, the nine fell by 25% on average (17% in HSE06 at those structures), and two by over 75%. At the same structures, 31 r²SCAN barriers differed in VASP by 0.05 eV (root mean square; 6%). Against the RPA at the same structures, 36 barriers of defects with H were on average 12% lower in r²SCAN, and 7 to 8% in HSE06 and DD-PBE0, while HISS's scattered by 12%. For 24 of bare vacancies, the root mean square difference was 5% in HSE06 and DD-PBE0, 10% in r²SCAN and 14% in HISS. ", "lab_check": "We found no measurement of single hops in a film, or of H⁻'s, so only H⁺'s long-range diffusion was tested. For H⁺ in crystalline In₂O₃, HSE06's diffusivity at 450 °C was 6 times the measured one, within our bar of 30 times, but its activation energy was 44% (0.21 eV) too high, which misses our bar of 25%. In amorphous InGaZnO₄, HSE06's diffusivity (a geometric mean of eight cells) was off from four measured ones by a factor of 12 (from the logarithms' root mean square), within the bar of 30, being about 12 times too low at 100 °C and 19 times too high at 400. Its activation energy was 54% (0.44 eV) over the slope through those four, which misses the bar of 25%, and the other methods' were 46 to 68% over. The search was widened after the first comparison, in which HSE06 had a factor of 14 and 61%. The four are from one study, by way of a later paper's figure, of films rich in H whose ratio we took to be 1:1:1, and don't lie on one line: deuterium's slope up to 200 °C is 0.89 eV, and H's from 300 °C is 1.29. In crystalline ZnO, where we set no bar as measured slopes disagree, HSE06's diffusivity at 300 °C was about 85 times two measured ones, which traps may lower. Models of films' anneals and transistors' drift that were built on like calculations have missed their tests against measurements.", "cell": {"atoms": "In12 Ga36 Zn24 O96", "side_Å": 12.77, "film's_density_g/cm³": 5.48}, "site": "cell 6, site 134, an O that was chosen at random, apart from its cell's others", "charges": [{"charge": "+1", "start": {"hydrogen_is": "a hydroxyl", "hydrogen": [{"nearest_O_Å": 0.975, "next_O_Å": 2.15, "between_those_O_Å": 3.08, "nearest_O's_metals": "Ga at 1.87 Å (4 O), In at 2.20 Å (5 O)", "Bader_charge_e": 0.61}]}, "search": "15 relaxations at neighbouring places, 34 NEBs and 42 saddles", "hops": [{"hop": "the proton moves to another O", "saddles_on_the_way": 1, "H_moves_Å": [1.45], "film's_change": {"furthest_move": "O by 0.67 Å", "move_over_0.5_Å": "1 O", "bonds_made": "2 Zn–O"}, "saddle": {"its_unstable_mode_moves_most": "H", "hydrogen": [{"nearest_O_Å": 1.117, "next_O_Å": 1.44, "between_those_O_Å": 2.51, "nearest_O's_metals": "Ga at 1.90 Å (4 O), Ga at 2.02 Å (4 O), Zn at 2.15 Å (4 O)", "Bader_charge_e": 0.64}], "atoms_within_3.5_Å_of_the_moving_H_xyz": "H 0.00 0.00 0.00; O -0.39 1.04 0.13; O 0.81 -1.06 -0.54; Ga -0.51 1.38 -1.73; Zn 1.56 1.62 0.80; O -0.03 -1.83 1.90; O -2.47 -0.77 0.79; O -1.79 0.07 -2.16; O 1.16 0.95 -2.38; Ga 1.65 -0.84 -2.13; Ga -1.79 1.72 1.42; In 1.46 -2.61 0.74; Ga -2.98 -0.64 -0.97; Ga -1.78 -2.17 1.76; O 3.07 0.50 1.33; O -1.49 0.90 2.99; O 0.86 2.32 2.44", "imaginary_wavenumber_cm⁻¹": 544}, "end": {"hydrogen_is": "a hydroxyl", "hydrogen": [{"nearest_O_Å": 0.983, "next_O_Å": 2.17, "between_those_O_Å": 2.78, "nearest_O's_metals": "Ga at 1.93 Å (4 O), Ga at 2.03 Å (4 O), Zn at 2.29 Å (4 O)", "Bader_charge_e": 0.63}]}, "end_over_the_start_eV": {"r²SCAN": 0.41, "HSE06": 0.45, "DD-PBE0": 0.47, "HISS": 0.54, "HSE06, relaxed": 0.45}, "barrier_eV": {"r²SCAN": 0.78, "HSE06": 0.83, "DD-PBE0": 0.87, "HISS": 0.95, "HSE06, relaxed": 0.83}, "barrier's_range_across_methods": {"eV": 0.17, "percent_of_their_mean": 20}, "zero-point_change_eV": -0.12, "rates": {"100 °C": {"prefactor_THz": 170.0, "log10_of_the_rate_per_second": {"r²SCAN": 3.7, "HSE06": 3.0, "DD-PBE0": 2.5, "HISS": 1.4, "HSE06, relaxed": 3.0}, "range_in_decades": 2.3, "H's_rate_over_D's": 3.2}, "250 °C": {"prefactor_THz": 60.0, "log10_of_the_rate_per_second": {"r²SCAN": 6.3, "HSE06": 5.8, "DD-PBE0": 5.4, "HISS": 4.6, "HSE06, relaxed": 5.8}, "range_in_decades": 1.6, "H's_rate_over_D's": 2.4}, "400 °C": {"prefactor_THz": 35.0, "log10_of_the_rate_per_second": {"r²SCAN": 7.7, "HSE06": 7.3, "DD-PBE0": 7.0, "HISS": 6.4, "HSE06, relaxed": 7.3}, "range_in_decades": 1.3, "H's_rate_over_D's": 2.0}}}, {"hop": "the proton moves to another O", "saddles_on_the_way": 1, "H_moves_Å": [1.58], "film's_change": {"furthest_move": "O by 0.67 Å", "move_over_0.5_Å": "2 O", "bonds_made": "2 Zn–O"}, "saddle": {"its_unstable_mode_moves_most": "H", "hydrogen": [{"nearest_O_Å": 1.2, "next_O_Å": 1.26, "between_those_O_Å": 2.34, "nearest_O's_metals": "Ga at 1.83 Å (4 O), In at 2.19 Å (5 O), In at 2.29 Å (6 O)", "Bader_charge_e": 0.63}], "atoms_within_3.5_Å_of_the_moving_H_xyz": "H 0.00 0.00 0.00; O -0.27 -0.51 1.05; O 0.64 -0.15 -1.08; In 1.37 -1.68 0.19; Ga -2.05 -0.94 1.14; O -0.79 2.50 -0.38; O -2.79 0.44 0.23; Zn 1.12 2.77 0.22; Ga 1.36 0.32 -2.68; O 2.22 -1.07 2.11; O 2.75 1.73 0.75; In 0.27 -0.90 3.24; Ga -0.83 2.57 -2.19; O 0.24 -3.47 0.29", "imaginary_wavenumber_cm⁻¹": 1119}, "end": {"hydrogen_is": "a hydroxyl", "hydrogen": [{"nearest_O_Å": 0.98, "next_O_Å": 2.13, "between_those_O_Å": 3.11, "nearest_O's_metals": "Ga at 1.89 Å (4 O), In at 2.17 Å (5 O), In at 2.40 Å (6 O)", "Bader_charge_e": 0.63}]}, "end_over_the_start_eV": {"r²SCAN": 0.18, "HSE06": 0.21, "DD-PBE0": 0.22, "HISS": 0.26, "HSE06, relaxed": 0.21}, "barrier_eV": {"r²SCAN": 0.79, "HSE06": 0.8, "DD-PBE0": 0.81, "HISS": 0.84, "HSE06, relaxed": 0.79}, "barrier's_range_across_methods": {"eV": 0.04, "percent_of_their_mean": 5}, "zero-point_change_eV": -0.13, "rates": {"100 °C": {"prefactor_THz": 1500.0, "log10_of_the_rate_per_second": {"r²SCAN": 4.5, "HSE06": 4.4, "DD-PBE0": 4.2, "HISS": 3.9, "HSE06, relaxed": 4.5}, "range_in_decades": 0.6, "H's_rate_over_D's": 6.3}, "250 °C": {"prefactor_THz": 340.0, "log10_of_the_rate_per_second": {"r²SCAN": 6.9, "HSE06": 6.9, "DD-PBE0": 6.7, "HISS": 6.5, "HSE06, relaxed": 6.9}, "range_in_decades": 0.4, "H's_rate_over_D's": 3.4}, "400 °C": {"prefactor_THz": 170.0, "log10_of_the_rate_per_second": {"r²SCAN": 8.3, "HSE06": 8.3, "DD-PBE0": 8.1, "HISS": 7.9, "HSE06, relaxed": 8.3}, "range_in_decades": 0.3, "H's_rate_over_D's": 2.6}}}, {"hop": "the proton moves to another O", "saddles_on_the_way": 3, "at_the_highest": "H turns on its O", "H_moves_Å": [3.03], "film's_change": {"furthest_move": "O by 0.70 Å", "move_over_0.5_Å": "1 O", "bonds_made": "2 Zn–O"}, "saddle": {"its_unstable_mode_moves_most": "H", "hydrogen": [{"nearest_O_Å": 0.983, "next_O_Å": 1.75, "between_those_O_Å": 2.59, "nearest_O's_metals": "Ga at 1.85 Å (4 O), In at 2.23 Å (5 O)", "Bader_charge_e": 0.56}], "atoms_within_3.5_Å_of_the_moving_H_xyz": "H 0.00 0.00 0.00; O -0.82 0.52 0.10; O 0.62 -1.61 0.28; Ga -0.64 1.05 -1.66; In -0.81 -1.06 1.67; Zn 2.15 -0.78 -0.46; O 1.22 0.65 -1.90; O 2.94 0.61 0.74; O -1.13 -0.22 -2.88; O 0.71 2.32 2.14; Ga 0.45 -3.10 -0.92; Ga 2.21 2.30 1.09; O -1.42 -2.92 -1.09; O -1.24 2.77 -1.62; Zn 0.71 -0.80 -3.28; O -2.31 -0.06 2.59", "imaginary_wavenumber_cm⁻¹": 284}, "end": {"hydrogen_is": "a hydroxyl", "hydrogen": [{"nearest_O_Å": 0.998, "next_O_Å": 1.67, "between_those_O_Å": 2.56, "nearest_O's_metals": "Zn at 1.92 Å (4 O), Ga at 2.06 Å (5 O), In at 2.22 Å (5 O)", "Bader_charge_e": 0.59}]}, "end_over_the_start_eV": {"r²SCAN": 0.66, "HSE06": 0.66, "DD-PBE0": 0.66, "HISS": 0.73, "HSE06, relaxed": 0.65}, "barrier_eV": {"r²SCAN": 1.07, "HSE06": 1.05, "DD-PBE0": 1.05, "HISS": 1.07, "HSE06, relaxed": 1.05}, "barrier's_range_across_methods": {"eV": 0.02, "percent_of_their_mean": 2}, "zero-point_change_eV": 0.0, "rates": {"100 °C": {"prefactor_THz": 5.7, "log10_of_the_rate_per_second": {"r²SCAN": -1.7, "HSE06": -1.5, "DD-PBE0": -1.4, "HISS": -1.7, "HSE06, relaxed": -1.5}, "range_in_decades": 0.3, "H's_rate_over_D's": 1.3}, "250 °C": {"prefactor_THz": 5.8, "log10_of_the_rate_per_second": {"r²SCAN": 2.4, "HSE06": 2.6, "DD-PBE0": 2.7, "HISS": 2.5, "HSE06, relaxed": 2.6}, "range_in_decades": 0.2, "H's_rate_over_D's": 1.2}, "400 °C": {"prefactor_THz": 5.9, "log10_of_the_rate_per_second": {"r²SCAN": 4.7, "HSE06": 4.9, "DD-PBE0": 4.9, "HISS": 4.8, "HSE06, relaxed": 4.9}, "range_in_decades": 0.2, "H's_rate_over_D's": 1.2}}}]}, {"charge": "−1", "start": {"hydrogen_is": "H on metal", "hydrogen": [{"nearest_O_Å": 2.35, "its_metals": "Ga at 1.83 Å (4 O), In at 2.10 Å (5 O)", "Bader_charge_e": -0.52}]}, "search": "22 relaxations at neighbouring places, 15 NEBs and 22 saddles", "ionising": "It can give electrons to the conduction band, as it becomes a hydroxyl. In r²SCAN the lowest such way found has its top 1.04 eV over the start. That is only an upper bound, and has no rate, since the band lies well over its true edge at this k-point.", "hops": [{"hop": "from H on metal to a hydroxyl", "found_by": "the search from cell 6, site 100, which reached this same start", "saddles_on_the_way": 2, "H_moves_Å": [2.63], "film's_change": {"furthest_move": "O by 1.34 Å", "move_over_0.5_Å": "2 O, 1 Zn and 1 In", "bonds_broken": "1 In–O and 2 Zn–O", "bonds_made": "1 Ga–O and 1 Zn–O"}, "saddle": {"its_unstable_mode_moves_most": "H", "hydrogen": [{"nearest_O_Å": 1.405, "next_O_Å": 2.98, "between_those_O_Å": 3.14, "nearest_O's_metals": "Zn at 1.97 Å (4 O), Zn at 1.99 Å (4 O), In at 2.08 Å (6 O)", "its_metals": "In at 1.92 Å (4 O)", "Bader_charge_e": 0.02}], "atoms_within_3.5_Å_of_the_moving_H_xyz": "H 0.00 0.00 0.00; O 0.64 1.24 0.16; In -1.00 -1.58 0.43; Zn -0.93 1.69 1.26; Zn 2.45 0.46 0.44; In -2.05 0.47 -1.89; O 2.65 -0.85 -1.05; O -1.65 0.33 2.46; O -2.23 -1.49 -1.39; O -2.24 2.01 -0.38; In 0.80 2.66 -1.36; O -0.45 1.52 -2.68; O 0.21 -2.12 2.38; O 2.28 -0.15 2.29", "imaginary_wavenumber_cm⁻¹": 984}, "end": {"hydrogen_is": "a hydroxyl", "hydrogen": [{"nearest_O_Å": 0.991, "next_O_Å": 2.74, "between_those_O_Å": 3.03, "nearest_O's_metals": "Zn at 2.07 Å (4 O), Zn at 2.09 Å (4 O), In at 2.15 Å (6 O)", "Bader_charge_e": 0.51}], "trapped_electrons": {"of_the_highest_filled_level": "In with 4 O has 24% (and gains 0.89 e)"}}, "end_over_the_start_eV": {"r²SCAN": 0.13, "HSE06": 0.11, "DD-PBE0": 0.18, "HISS": 0.33, "HSE06, relaxed": 0.11}, "barrier_eV": {"r²SCAN": 0.61, "HSE06": 0.63, "DD-PBE0": 0.69, "HISS": 0.77, "HSE06, relaxed": 0.64}, "barrier's_range_across_methods": {"eV": 0.16, "percent_of_their_mean": 24}, "zero-point_change_eV": -0.08, "rates": {"100 °C": {"prefactor_THz": 190.0, "log10_of_the_rate_per_second": {"HSE06": 5.7, "DD-PBE0": 5.0, "HISS": 3.9, "HSE06, relaxed": 5.7}, "range_in_decades": 1.9, "H's_rate_over_D's": 2.6}, "250 °C": {"prefactor_THz": 92.0, "log10_of_the_rate_per_second": {"HSE06": 7.9, "DD-PBE0": 7.3, "HISS": 6.5, "HSE06, relaxed": 7.8}, "range_in_decades": 1.3, "H's_rate_over_D's": 1.9}, "400 °C": {"prefactor_THz": 68.0, "log10_of_the_rate_per_second": {"HSE06": 9.1, "DD-PBE0": 8.7, "HISS": 8.0, "HSE06, relaxed": 9.1}, "range_in_decades": 1.0, "H's_rate_over_D's": 1.6}}, "notes": ["At the saddle, in r²SCAN, the highest filled level lies over the conduction edge or within 0.3 eV of it, so in a larger cell the band may take its electrons."]}, {"hop": "H moves among the metals", "found_by": "the search from cell 6, site 100, which reached this same start", "saddles_on_the_way": 4, "at_the_highest": "a rearrangement on the way", "H_moves_Å": [3.35], "film's_change": {"furthest_move": "Ga by 0.30 Å"}, "saddle": {"its_unstable_mode_moves_most": "H", "hydrogen": [{"nearest_O_Å": 2.518, "its_metals": "Zn at 1.76 Å (4 O), In at 2.35 Å (5 O)", "Bader_charge_e": -0.47}], "atoms_within_3.5_Å_of_the_moving_H_xyz": "H 0.00 0.00 0.00; Zn -1.23 -0.94 -0.83; Zn 0.05 1.27 -1.87; In -1.13 0.10 2.05; O -2.43 0.43 0.50; O 2.61 0.80 0.50; O -1.58 0.40 -2.25; O -0.82 -2.03 1.88; O 0.16 -2.26 -1.84; O 2.04 -2.07 0.37; O 0.42 2.77 1.59; O 1.80 0.94 -2.51; In -2.32 2.23 -0.38; Ga 0.86 -2.80 1.54; O -0.57 3.03 -1.23; Ga 2.86 1.58 -1.14", "imaginary_wavenumber_cm⁻¹": 199}, "end": {"hydrogen_is": "H on metal", "hydrogen": [{"nearest_O_Å": 2.393, "its_metals": "Ga at 1.67 Å (4 O), Zn at 1.79 Å (4 O)", "Bader_charge_e": -0.46}]}, "end_over_the_start_eV": {"r²SCAN": 0.43, "HSE06": 0.42, "DD-PBE0": 0.42, "HISS": 0.41, "HSE06, relaxed": 0.4}, "barrier_eV": {"r²SCAN": 0.74, "HSE06": 0.79, "DD-PBE0": 0.81, "HISS": 0.84, "HSE06, relaxed": 0.79}, "barrier's_range_across_methods": {"eV": 0.1, "percent_of_their_mean": 12}, "zero-point_change_eV": -0.05, "other_saddles_that_slow_it": [{"over_r²SCAN's_highest_eV": {"r²SCAN": -0.07, "HSE06": -0.11, "DD-PBE0": -0.12, "HISS": -0.15}, "imaginary_wavenumber_cm⁻¹": 153, "zero-point_change_eV": -0.02, "prefactor_THz": {"100 °C": 14.0, "250 °C": 14.0, "400 °C": 14.0}}, {"over_r²SCAN's_highest_eV": {"r²SCAN": -0.12, "HSE06": -0.15, "DD-PBE0": -0.16, "HISS": -0.19}, "imaginary_wavenumber_cm⁻¹": 56, "zero-point_change_eV": 0.0, "prefactor_THz": {"100 °C": 4.6, "250 °C": 4.8, "400 °C": 5.0}}], "rates": {"100 °C": {"prefactor_THz": 310.0, "log10_of_the_rate_per_second": {"r²SCAN": 3.8, "HSE06": 3.4, "DD-PBE0": 3.2, "HISS": 3.0, "HSE06, relaxed": 3.5}, "range_in_decades": 0.8, "H's_rate_over_D's": 1.1}, "250 °C": {"prefactor_THz": 250.0, "log10_of_the_rate_per_second": {"r²SCAN": 6.3, "HSE06": 6.1, "DD-PBE0": 6.0, "HISS": 5.9, "HSE06, relaxed": 6.2}, "range_in_decades": 0.4, "H's_rate_over_D's": 1.1}, "400 °C": {"prefactor_THz": 230.0, "log10_of_the_rate_per_second": {"r²SCAN": 7.8, "HSE06": 7.6, "DD-PBE0": 7.5, "HISS": 7.5, "HSE06, relaxed": 7.6}, "range_in_decades": 0.3, "H's_rate_over_D's": 1.0}}, "notes": ["Its rates, and H's over D's (in r²SCAN), count the other saddles given too, while the barrier and the prefactor beside them are those of r²SCAN's highest alone. A height over it is from single points at both saddles, as the search left them, with spin tested only at a narrow gap. Relaxed HSE06 takes HSE06's."]}, {"hop": "from H on metal to a hydroxyl", "saddles_on_the_way": 2, "H_moves_Å": [1.88], "film's_change": {"furthest_move": "Zn by 1.22 Å", "move_over_0.5_Å": "1 Zn, 2 O and 1 In", "bonds_broken": "2 In–O and 2 Zn–O", "bonds_made": "2 Zn–O"}, "saddle": {"its_unstable_mode_moves_most": "H", "hydrogen": [{"nearest_O_Å": 1.516, "its_metals": "In at 1.75 Å (3 O)", "Bader_charge_e": 0.0}], "atoms_within_3.5_Å_of_the_moving_H_xyz": "H 0.00 0.00 0.00; O 0.25 -0.79 1.27; In -1.31 -0.32 -1.11; Zn -1.11 0.18 2.19; Ga 2.14 -0.71 1.08; O 2.26 1.15 0.87; O -1.82 1.69 1.13; O -0.82 -2.38 -1.04; O 0.52 2.59 -1.27; Zn 2.23 1.74 -1.00; Zn -0.49 -2.80 1.03; Zn -1.00 2.90 -0.18; O -2.97 -0.79 0.35", "imaginary_wavenumber_cm⁻¹": 951}, "end": {"hydrogen_is": "a hydroxyl", "hydrogen": [{"nearest_O_Å": 0.98, "next_O_Å": 2.54, "between_those_O_Å": 3.02, "nearest_O's_metals": "Ga at 1.99 Å (4 O), Zn at 2.05 Å (4 O)", "Bader_charge_e": 0.51}], "trapped_electrons": {"of_the_highest_filled_level": "In with 3 O has 30% (and gains 0.98 e)"}}, "end_over_the_start_eV": {"r²SCAN": 0.54, "HSE06": 0.48, "DD-PBE0": 0.54, "HISS": 0.65, "HSE06, relaxed": 0.48}, "barrier_eV": {"r²SCAN": 1.39, "HSE06": 1.39, "DD-PBE0": 1.44, "HISS": 1.48, "HSE06, relaxed": 1.39}, "barrier's_range_across_methods": {"eV": 0.09, "percent_of_their_mean": 7}, "zero-point_change_eV": -0.03, "rates": {"100 °C": {"prefactor_THz": 80.0, "log10_of_the_rate_per_second": {"r²SCAN": -4.8, "HSE06": -4.9, "DD-PBE0": -5.5, "HISS": -6.1, "HSE06, relaxed": -4.9}, "range_in_decades": 1.2, "H's_rate_over_D's": 2.0}, "250 °C": {"prefactor_THz": 58.0, "log10_of_the_rate_per_second": {"r²SCAN": 0.4, "HSE06": 0.3, "DD-PBE0": -0.1, "HISS": -0.5, "HSE06, relaxed": 0.3}, "range_in_decades": 0.9, "H's_rate_over_D's": 1.6}, "400 °C": {"prefactor_THz": 51.0, "log10_of_the_rate_per_second": {"r²SCAN": 3.3, "HSE06": 3.3, "DD-PBE0": 2.9, "HISS": 2.6, "HSE06, relaxed": 3.3}, "range_in_decades": 0.7, "H's_rate_over_D's": 1.5}}, "notes": ["At the end, in r²SCAN, the highest filled level lies over the conduction edge or within 0.3 eV of it, so in a larger cell the band may take its electrons."]}, {"hop": "H moves among the metals", "saddles_on_the_way": 1, "H_moves_Å": [4.82], "film's_change": {"furthest_move": "Ga by 1.10 Å", "move_over_0.5_Å": "1 Ga", "bonds_broken": "1 Ga–O"}, "saddle": {"its_unstable_mode_moves_most": "H", "hydrogen": [{"nearest_O_Å": 2.016, "its_metals": "Ga at 1.57 Å (4 O), Ga at 1.98 Å (4 O)", "Bader_charge_e": -0.41}], "atoms_within_3.5_Å_of_the_moving_H_xyz": "H 0.00 0.00 0.00; Ga -1.33 -0.64 -0.56; Ga 0.84 1.18 -1.35; O 1.23 1.54 0.42; O -1.27 -1.20 1.31; O -0.57 0.25 -2.17; Ga -0.17 1.76 1.65; O 2.06 -2.05 -0.96; O -3.10 0.02 -0.19; Ga -0.16 -2.33 2.07; O -2.06 1.69 1.74; O 1.59 -1.91 2.02; O 0.11 0.82 3.18; O -2.17 -2.15 -1.31; O 2.52 0.67 -2.09; O 0.21 2.89 -1.81", "imaginary_wavenumber_cm⁻¹": 441}, "end": {"hydrogen_is": "H on metal", "hydrogen": [{"nearest_O_Å": 2.358, "its_metals": "Ga at 1.61 Å (3 O), Zn at 1.90 Å (4 O)", "Bader_charge_e": -0.45}]}, "end_over_the_start_eV": {"r²SCAN": 0.28, "HSE06": 0.25, "DD-PBE0": 0.23, "HISS": 0.11, "HSE06, relaxed": 0.24}, "barrier_eV": {"r²SCAN": 1.82, "HSE06": 1.8, "DD-PBE0": 1.8, "HISS": 1.8, "HSE06, relaxed": 1.8}, "barrier's_range_across_methods": {"eV": 0.02, "percent_of_their_mean": 1}, "zero-point_change_eV": 0.04, "rates": {"100 °C": {"prefactor_THz": 10.0, "log10_of_the_rate_per_second": {"r²SCAN": -11.6, "HSE06": -11.3, "DD-PBE0": -11.3, "HISS": -11.3, "HSE06, relaxed": -11.3}, "range_in_decades": 0.3, "H's_rate_over_D's": 1.0}, "250 °C": {"prefactor_THz": 15.0, "log10_of_the_rate_per_second": {"r²SCAN": -4.4, "HSE06": -4.1, "DD-PBE0": -4.2, "HISS": -4.2, "HSE06, relaxed": -4.1}, "range_in_decades": 0.2, "H's_rate_over_D's": 1.1}, "400 °C": {"prefactor_THz": 19.0, "log10_of_the_rate_per_second": {"r²SCAN": -0.4, "HSE06": -0.2, "DD-PBE0": -0.2, "HISS": -0.2, "HSE06, relaxed": -0.2}, "range_in_decades": 0.2, "H's_rate_over_D's": 1.1}}}]}], "note_on_the_runs": "A run of rough relaxations has up to four, with the time of all and the steps of the longest.", "run_times": ["rough r²SCAN relaxations of a search, in our DFT code, 16 runs (169 atoms): 95 to 738 s each on 8 vCPUs (AMD EPYC).", "rough r²SCAN bands, with their saddles and descents, in our DFT code, 67 runs (169 atoms): 125 to 2,562 s each on 8 vCPUs (AMD EPYC, Intel Xeon).", "r²SCAN saddle search and single point, in our DFT code, 10 runs (169 atoms): 212 to 610 s each on 8 vCPUs (AMD EPYC, Intel Xeon).", "single points in HSE06, DD-PBE0, HISS, with the search for lower states, in our DFT code, 13 runs (169 atoms): 37 to 101 s each on one H200.", "HSE06 saddle search and single point, in our DFT code, 7 runs (169 atoms): 28 to 39 s each on one H200.", "r²SCAN relaxation and single point, in our DFT code, 8 runs (169 atoms): 195 to 284 s each on 8 vCPUs (AMD EPYC).", "HSE06 relaxation and single point, in our DFT code, 7 runs (169 atoms): 20 to 31 s each on one H200.", "the whole cell's rough r²SCAN force constants, by finite differences, in our DFT code, 10 runs (169 atoms): 164 to 216 s each on one H200.", "single points in HSE06, DD-PBE0, HISS, with the search for lower states, in our DFT code, 3 runs (169 atoms): 48 to 66 s each on one H100.", "HSE06 saddle search and single point, in our DFT code (169 atoms): 32 s on one H100.", "HSE06 relaxation and single point, in our DFT code (169 atoms): 35 s on one H100.", "the whole cell's rough r²SCAN force constants, by finite differences, in our DFT code, 5 runs (169 atoms): 178 to 221 s each on one H100.", "single points in r²SCAN, HSE06, DD-PBE0, HISS, with the search for lower states, in our DFT code, 6 runs (169 atoms): 43 to 57 s each on one H100."]}